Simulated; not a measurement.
{"formula": "Y2GeO5", "space_group": "P2_1/c", "property": "orbital make-up of the electronic states", "method": {"name": "r²SCAN, with Löwdin's projections of the states", "program": "our DFT code", "known_error": "In our tests on 61 crystals, our DFT code and VASP agreed within 0.05 eV on a centre and 1 point on a share nine times in ten, but another choice of orbitals often changes a share by 10 to 60% of itself, and typically moves a centre by 0.1 eV, or by 0.3 for an early metal's d and 0.7 for a metal's p."}, "notes": ["Our DFT code projects the states on free atoms' orbitals, made orthogonal by Löwdin's method, and our own script averages over energy, so counts and shares are approximate.", "A shell's centre is the mean energy of the middle 80% of its filled states, over all its element's atoms, and its marks are the means around their 10% and 90% points. Its count includes its share of the bonds, so a formally empty shell has one too.", "What a shell has below the lowest energy that is counted, as in the 2s bands of N, O and F, is left out, so its count can be short.", "Energies are from the valence-band top, and states are counted down to −12 eV, or −17 for Ge 4s. A shell may have gaps between its marks, so its centre is a mean and needn't be a level. Weight in a distant band can pull a mark far out, and the centre too.", "The shares of the highest filled and the lowest empty state are means over any states that are degenerate with them. Those within 0.3 eV can differ, since a flatter band nearby can outweigh that state.", "The d shell of Y is wide enough to take in part of the neighbours' states, so its weight in the filled states can be too high.", "The remaining notes are on the crystal's structure and ground state.", "The gap in r²SCAN is typically 20 to 30% too narrow, by our tests."], "caution": "Some of these results are doubtful; see the notes after them.", "values": {"filled_shells": {"Y 4d": {"electrons_per_atom": 1.1, "centre_eV": -2.31, "lower_mark_eV": -4.2, "upper_mark_eV": -0.9}, "Ge 4s": {"electrons_per_atom": 0.5, "centre_eV": -6.45, "lower_mark_eV": -6.8, "upper_mark_eV": -5.7}, "Ge 4p": {"electrons_per_atom": 1.0, "centre_eV": -3.64, "lower_mark_eV": -4.2, "upper_mark_eV": -2.1}, "O 2p": {"electrons_per_atom": 5.0, "centre_eV": -1.83, "lower_mark_eV": -4.2, "upper_mark_eV": -0.5}}, "shares_within_0.3_eV_of_the_valence_band_top_percent": {"O 2p": 96, "Y 4d": 2, "the rest": 2}, "shares_within_0.3_eV_of_the_conduction_band_bottom_percent": {"Ge 4s": 17, "O 2p": 12, "Y 4d": 9, "Ge 4p": 3, "the rest": 58}, "shares_of_the_highest_filled_state_percent": {"O 2p": 96, "Y 4d": 1, "the rest": 2}, "shares_of_the_lowest_empty_state_percent": {"Ge 4s": 16, "O 2p": 10, "Y 4d": 7, "Ge 4p": 3, "the rest": 64}}, "structure": {"cell": {"a": 9.33, "b": 6.914, "c": 6.77, "beta": 99.67}, "sites": [["Y", "4e", 0.0303, 0.1193, 0.2299], ["Y", "4e", 0.3496, 0.142, 0.9911], ["Ge", "4e", 0.2993, 0.6009, 0.9911], ["O", "4e", 0.105, 0.1206, 0.918], ["O", "4e", 0.1092, 0.6462, 0.9743], ["O", "4e", 0.2817, 0.0673, 0.2877], ["O", "4e", 0.3617, 0.0717, 0.6724], ["O", "4e", 0.4017, 0.691, 0.4921]], "relaxed_in": "r²SCAN", "starting_structure": "a calculated one from the Alexandria database"}, "ground_state": {"method": "r²SCAN", "program": "our DFT code", "energy_above_hull_meV_per_atom": 0, "magnetic_order": "none"}, "notes_on_the_results": {"notes": ["The rest of the states lies in shells that aren't named, such as most elements' outer s, or in no orbital, as between the atoms. At the conduction-band bottom it is so large that the named shells are a poor description. Most metals' empty p shells aren't projected on, so their neighbours' counts and shares take in part of that weight."]}, "run_times": {"this_property": ["Our DFT code, r²SCAN single point with density of states (32 atoms, 48 k-points, 432-point k-mesh for the density of states): 54 s on 16 vCPUs (AMD EPYC)."]}}